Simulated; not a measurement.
{"formula": "CoAu2F8", "space_group": "C2/m", "property": "relaxed structure and formation energy", "method": {"name": "r²SCAN+U+rVV10 (U = 2.3 eV on Co)", "program": "our DFT code", "known_error": "On oxides and halides with a U in our tests, it missed measured formation enthalpies by 0.03 eV per atom and volumes by 2% on average; but in 131 F-rich crystals, r²SCAN+rVV10, mostly without a U, made every volume smaller than the measured one, by 6% on average. Its competing phases and elements may have used any of our builds. Put on one zero, their energies agreed within 0.13 meV per atom in nine of ten, but about one magnetic run in fifty ended in another state."}, "notes": ["A learned potential took the relaxation's first steps, and DFT finished it. No distortion of lower symmetry was looked for, except any that an order of spins or orbitals brings, so the crystal may be unstable against one.", "The values with spin–orbit coupling rest on a further run, with no atom moved and the spins started along c. All the others leave it out. In our tests on six compounds, our DFT code and VASP differed by 0.01 eV per atom on average in the coupling's effect on the formation energy.", "The hull is built from a list of measured and predicted phases of these elements, in the same method. Most of those were relaxed by a learned potential and then loosely by DFT, which in a few left the potential's cell as it was.", "The energies of the metals with a U, and of O₂, F₂ and Cl₂, each have a shift that is fitted to measured formation enthalpies.", "In our tests on fluorides of Cr and Co, the method favoured the metal's higher valence by about 0.2 eV per metal atom, which bears on the energy above the hull.", "The states at the Fermi level are averaged over about 0.1 eV.", "A label such as F1 counts that element's sites, in the structure's order.", "The formation energy is relative to Co's fitted energy, fcc Au and F₂'s fitted energy.", "r²SCAN+U+rVV10 can choose the wrong magnetic order, or give one to a crystal that really has none."], "caution": "Some of these results are doubtful; see the notes after them.", "values": {"formation_energy_eV_per_atom": -1.375, "energy_above_hull_meV_per_atom": 131, "band_gap_eV": 0.0, "states_at_fermi_level_per_eV_per_atom": 0.15, "unenhanced_sommerfeld_coefficient_mJ_per_K2_per_mol_of_atoms": 0.34, "density_g_per_cm3": 7.11, "volume_Å3_per_atom": 12.84, "magnetic_order": "ferromagnetic", "kind_of_order_is_decided_in_this_method": false, "net_moment_μB_per_formula_unit": 3.8, "formation_energy_with_spin_orbit_eV_per_atom": -1.391, "band_gap_with_spin_orbit_eV": 0.0, "states_at_fermi_level_with_spin_orbit_per_eV_per_atom": 0.16, "dimensions_of_bonding": 2, "is_polar": false, "nearest_neighbours_Å": {"Co–F": 1.76, "Au–F": 1.97}, "neighbours": {"Co": "6 F (2 at 1.76 and 4 at 2.04 Å, the nearest two 180° apart) [CoF₆ octahedron, uneven bonds, angles 83 to 97°]", "Au": "6 F (4 at 1.97 to 2.11 and 2 at 2.61 to 2.79 Å) and 1 Au at 3.00 Å [AuF₄ square; 2 more F at 3.10 Å]", "F1": "1 Co at 1.76 Å and 1 Au at 2.61 Å (Co–F–Au 142°)", "F2": "3 Au (1 at 2.08, 1 at 2.11 and 1 at 2.79 Å, the nearest two 178° apart)", "F3": "1 Au at 1.97 Å and 1 Co at 2.04 Å (Au–F–Co 136°)"}, "shortest_distances_of_other_pairs_Å": {"Co–Au": 3.71}, "lowest_mixture_of_other_formulas": [{"formula": "Au3F8", "space_group": "P2_1/c", "share_of_atoms": 0.667, "formation_energy_eV_per_atom": -1.116, "structure_is_from": "the Materials Project"}, {"formula": "CoF3", "space_group": "C2/c", "share_of_atoms": 0.242, "formation_energy_eV_per_atom": -2.114}, {"formula": "CoF2", "space_group": "P4_2/mnm", "share_of_atoms": 0.091, "formation_energy_eV_per_atom": -2.341, "structure_is_from": "the Materials Project"}], "energy_above_that_mixture_meV_per_atom": 94}, "structure": {"cell": {"a": 10.289, "b": 6.798, "c": 4.195, "beta": 105.75}, "sites": [["Co", "2a", 0, 0, 0], ["Au", "4i", 0.3633, 0, 0.7558], ["F", "4i", 0.1079, 0, 0.7382], ["F", "4i", 0.3676, 0, 0.2625], ["F", "8j", 0.1296, 0.2111, 0.2492]], "relaxed_in": "r²SCAN+U+rVV10 (U = 2.3 eV on Co)", "before_relaxation": {"source": "a calculated one from the Alexandria database", "space_group": "C2/m", "cell": {"a": 10.621, "b": 6.957, "c": 4.27, "beta": 98.03}, "sites": [["Co", "2a", 0, 0, 0], ["Au", "4i", 0.3703, 0, 0.7993], ["F", "4i", 0.1044, 0, 0.7129], ["F", "4i", 0.3676, 0, 0.3013], ["F", "8j", 0.1237, 0.2131, 0.2093]]}}, "notes_on_the_results": {"notes": ["Another state ties with parallel spins, which are shown by convention.", "Through its 6 F, Co shares corners with 6 Au. Through its 6 F, Au shares edges with 2 Au, and corners with 3 Co and 2 Au (Au–F–Au 178°).", "The strongest bonds, judged by their lengths, form layers, and the shortest contact between those is Au–F at 2.61 Å.", "The crystal lies 131 meV per atom above another structure of this formula, one built by analogy with a form of NiAu₂F₈, in space group P2_1/c. That structure has a formation energy of −1.507 eV per atom and 13.4 Å³ per atom, and is listed with 22 atoms in its primitive cell. On its own mesh of k-points, that structure's gap is 1.9 eV in r²SCAN+U+rVV10 (a full calculation may find another magnetic order, and a gap that differs by about 1 eV).", "The magnetic order is undecided, since the lowest states are too close to rank with confidence.", "Occupations of the d shells' natural orbitals, out of 1 for each spin, with U = 2.3 eV on Co: Co, majority 1.00 × 2, 0.99 × 2, 0.98 and minority 0.99, 0.32, 0.18 × 2, 0.12.", "The electrons with a U may settle in several states, and this is the lowest that a search found in this cell.", "The crystal comes out as a metal with its U, which suits insulators: a U favours moments, and an order of charges or orbitals that would open a gap can be missed."]}, "run_times": {"relaxation_and_ground_state": ["The learned potential PET-OMat, first guess at the structure, which DFT may not use (11 atoms): 9 s on 4 vCPUs (AMD EPYC).", "Our DFT code, r²SCAN+U+rVV10 single point, 6 runs (11 atoms): from 10 s (36 k-points, spin-polarised, light settings) to 15 s (72 k-points, spin-polarised) on 4 vCPUs (AMD EPYC), summing to 78 s.", "Our DFT code, r²SCAN+U+rVV10 single point, 21 runs (spin-polarised, light settings): from 8 s (11 atoms, 192 k-points) to 38 s (44 atoms, 60 k-points) on 16 vCPUs (AMD EPYC), summing to 4.8 min.", "Our DFT code, r²SCAN+U+rVV10 search for the lowest filling of the orbitals, 2 runs (11 atoms, 30 k-points, spin-polarised, light settings): 20 to 42 s each on 4 vCPUs (AMD EPYC).", "Our DFT code, r²SCAN+U+rVV10 relaxation, 5 runs (spin-polarised): from 28 s (11 atoms, 288 k-points, 6 steps) to 80 s (22 atoms, 320 k-points, 5 steps) on 16 vCPUs (AMD EPYC), summing to 3.6 min.", "Our DFT code, r²SCAN+U+rVV10 single point with band energies (11 atoms, 640 k-points, bands at 435 k-points, spin-polarised): 31 s on 16 vCPUs (AMD EPYC).", "Our DFT code, r²SCAN+U+rVV10 single point with density of states (11 atoms, 135 k-points, 1,080-point k-mesh for the density of states, spin-polarised): 22 s on 16 vCPUs (AMD EPYC).", "Our DFT code, r²SCAN+U+rVV10+SOC single point with density of states (11 atoms, 135 k-points, 1,080-point k-mesh for the density of states): 47 s on 16 vCPUs (AMD EPYC).", "Together these used 2.8 vCPU-hours."]}}